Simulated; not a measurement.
{"formula": "K3Ag3As2", "space_group": "R-3m", "property": "point defect", "of": {"defect": "Ag on K's site", "site": ["K", "6c", 0, 0, 0.4089]}, "method": {"name": "r²SCAN+rVV10 supercell at one k-point, searched from several starting structures in PBEsol, corrected for its size, and set against HSE06's band edges", "program": "VASP 6.6.1, with our DFT code for the band edges and the permittivity, and pydefect 0.10.1 for the correction"}, "notes": ["Charges from +2 to −2 were calculated, in a supercell of 48 atoms whose images lie 11.5 Å apart. There, at one mean-value k-point, away from Γ, VASP relaxed 19 defect structures with PBEsol, and then, with r²SCAN+rVV10, the best at each charge that the defect held. A relaxation stops, often at its first step in the second functional, once it is predicted to gain under 4 meV more in the first or 8 meV in the second, and that gain is counted. One that runs out of steps may have up to 50 meV left. The size correction (after Kumagai and Oba) uses a static permittivity of 11.6 to 11.9 by axis. Of two sites it is on the one that is lowest at a charge of 0, by 0.32 eV in PBEsol. Its other charges were started only there, and on another site its levels may differ.", "Where Ag has a partly filled d or f shell, its levels are less sure, since r²SCAN misplaces such a shell.", "The remaining notes are on the crystal's structure and ground state.", "The gap in r²SCAN+rVV10 is typically 20 to 30% too narrow, by our tests."], "values": {"host_band_gap_eV": 1.64, "stable_charges": [0, -1], "transition_levels": [{"charges": "0/-1", "above_valence_band_eV": 1.61, "below_conduction_band_eV": 0.02}], "formation_energy_with_fermi_level_at_valence_band_top_eV": {"0": 0.95, "-1": 2.56, "-2": 4.41}, "formation_energy_with_fermi_level_in_mid_gap_eV": 0.95, "growth_for_these_energies": {"favours_the_defect": "most", "chemical_potentials_from_elements_at_0_K_eV": {"Ag": 0.0, "K": -0.96}, "in_equilibrium_with": ["elemental Ag", "solid K₂As₃ (structure by analogy)"]}, "opposite_growth": {"chemical_potentials_from_elements_at_0_K_eV": {"Ag": 0.0, "K": -0.51}, "in_equilibrium_with": ["solid K₂AgAs from the Materials Project"], "adds_to_formation_energy_eV": 0.45}, "unpaired_electrons": {"0": 0, "-1": 1}}, "structure": {"cell": {"a": 5.909, "c": 21.313}, "sites": [["K", "3a", 0, 0, 0], ["K", "6c", 0, 0, 0.4089], ["Ag", "9d", 0.5, 0, 0.5], ["As", "6c", 0, 0, 0.2557]], "relaxed_in": "r²SCAN+rVV10", "starting_structure": "a measured one from the Crystallography Open Database"}, "ground_state": {"method": "r²SCAN+rVV10", "program": "our DFT code", "energy_above_hull_meV_per_atom": 0, "magnetic_order": "none"}, "notes_on_the_results": {"notes": ["Aligned by the mean electrostatic potential, HSE06's valence-band top lies 0.26 eV below r²SCAN+rVV10's, and its conduction-band bottom 0.10 eV above r²SCAN+rVV10's, whose gap is 1.28 eV with the supercell's settings. Unless it is said below, a deep level stays put while those edges move, so its depth changes by that edge's shift.", "At a charge of 0, it has 2 As at 2.75 Å, 4 Ag at 2.91 to 3.51 Å and 4 K at 3.23 to 3.95 Å, where K had 4 As at 3.27 to 3.41 Å, 6 Ag at 3.54 Å and 4 K at 3.77 to 3.88 Å (of which 2 Ag are now 4.17 to 4.20 Å away and 2 As are now 3.49 to 4.37 Å away), and lies 1.0 Å off the site. At a charge of −1, with one unpaired electron, it has 6 Ag at 2.99 to 3.05 Å, 4 K at 3.14 to 3.75 Å and 3 As at 3.56 to 3.62 Å, where K had 4 As at 3.27 to 3.41 Å, 6 Ag at 3.54 Å and 4 K at 3.77 to 3.88 Å (of which 1 As is now 4.13 Å away), and lies 0.9 Å off the site.", "At a charge of −2, where it isn't stable, the last carriers may be the band's own, which only so small a cell holds near the defect. The level (0/−1) lies inside r²SCAN's own conduction band, and would leave the gap if it moved with that edge to HSE06's. The level (0/−1) lies so near the conduction-band bottom that the charge −1 may not be stable. An electron that might trap itself beside it wasn't sought. Only the nearest neighbours are listed, so longer bonds may be left out."], "on_the_method": {"known_error": "This sort of defect wasn't checked systematically, but donors' levels deeper than 0.1 eV were 0.4 eV from measured ones on average, and anion vacancies' 0.6 eV; formation energies were 0.5 eV off for Schottky and Frenkel pairs, nearly all in halides, and a like calculation of neutral oxygen vacancies was 0.8 eV off."}}, "run_times": {"this_property": ["Our DFT code, r²SCAN single point, 2 runs (8 atoms): 6 s (50 k-points) and 6 s (196 k-points) on 4 vCPUs (AMD EPYC).", "Our DFT code, r²SCAN single point with band energies, 2 runs (8 atoms, 50 k-points): 4 s (bands at 12 k-points) and 7 s (bands at 48 k-points) on 4 vCPUs (AMD EPYC).", "Our DFT code, HSE06 single point with band energies (8 atoms, 108 k-points, bands at 2 k-points): 78 s on 16 vCPUs (AMD EPYC).", "Our DFT code, r²SCAN single point with band energies (8 atoms, 108 k-points, bands at 4 k-points): 8 s on 4 vCPUs (AMD EPYC).", "Our DFT code, r²SCAN DFPT Γ-point phonons, permittivity and Born charges with their ground state (8 atoms, 128 k-points, further k-points of its own for the field's response): 62 s on 16 vCPUs (AMD EPYC).", "pydefect, finite-size charge corrections, 17 runs: 2 to 3 s each on 4 vCPUs (Intel Xeon), summing to 38 s.", "Its runs, timed or not, include those on the perfect crystal, and any on an element, but not those behind its hull of competing phases."]}}